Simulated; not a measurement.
{"formula": "Ba2MoO5", "space_group": "Pna2_1", "property": "electric field gradients and quadrupole couplings", "method": {"name": "r²SCAN", "program": "dft", "known_error": "In our tests on 74 crystals, 83 quadrupole couplings of various elements lay typically 10% from the measured ones, and within 25% four times in five, though small ones can be far off."}, "notes": ["The gradients are for atoms at rest. Vzz is the tensor's principal value of largest size. A coupling is the size of eQVzz/h, for the isotope's tabulated quadrupole moment Q (Stone, IAEA, INDC(NDS)-0833, 2021). A site's number counts its element's sites in the structure's order.", "The remaining notes are on the crystal's structure and ground state.", "In a wide-gap oxide of Ti, V, Nb, Ta, Mo or W, the gap in r²SCAN is typically 0 to 15% below the measured edge of absorption, by our tests."], "caution": "Some of these results are doubtful; see the notes after them.", "values": {"sites": {"Ba1": {"Vzz_1e21_V_per_m2": -10.4, "asymmetry": 0.56, "isotope": "137Ba", "quadrupole_coupling_size_MHz": 59.5, "highest_NQR_line_MHz": 31.3}, "Ba2": {"Vzz_1e21_V_per_m2": -6.29, "asymmetry": 0.58, "isotope": "137Ba", "quadrupole_coupling_size_MHz": 35.9, "highest_NQR_line_MHz": 19.0}, "Mo": {"Vzz_1e21_V_per_m2": 17.8, "asymmetry": 0.04, "isotope": "95Mo", "quadrupole_coupling_size_MHz": 9.46, "highest_NQR_line_MHz": 2.84}, "O1": {"Vzz_1e21_V_per_m2": 4.31, "asymmetry": 0.69, "Vzz_axis": "at 29° to its shortest bond (to Mo)", "isotope": "17O", "quadrupole_coupling_size_MHz": 2.67, "highest_NQR_line_MHz": 0.743}, "O2": {"Vzz_1e21_V_per_m2": 3.08, "asymmetry": 0.36, "Vzz_axis": "at 45° to its shortest bond (to Mo)", "isotope": "17O", "quadrupole_coupling_size_MHz": 1.91, "highest_NQR_line_MHz": 0.559}, "O3": {"Vzz_1e21_V_per_m2": -1.15, "asymmetry": 0.9, "Vzz_axis": "at 85° to its shortest bond (to Mo)", "isotope": "17O", "quadrupole_coupling_size_MHz": 0.714, "highest_NQR_line_MHz": 0.192}, "O4": {"Vzz_1e21_V_per_m2": 2.69, "asymmetry": 0.75, "Vzz_axis": "at 50° to its shortest bond (to Mo)", "isotope": "17O", "quadrupole_coupling_size_MHz": 1.66, "highest_NQR_line_MHz": 0.459}, "O5": {"Vzz_1e21_V_per_m2": 3.33, "asymmetry": 0.51, "Vzz_axis": "at 34° to its shortest bond (to Mo)", "isotope": "17O", "quadrupole_coupling_size_MHz": 2.06, "highest_NQR_line_MHz": 0.591}}}, "structure": {"cell": {"a": 7.477, "b": 11.368, "c": 5.826}, "sites": [["Ba", "4a", 0.0229, 0.2123, 0.0045], ["Ba", "4a", 0.1901, 0.4157, 0.5], ["Mo", "4a", 0.1894, 0.0691, 0.5054], ["O", "4a", 0.0139, 0.0029, 0.716], ["O", "4a", 0.0355, 0.1959, 0.4755], ["O", "4a", 0.1638, 0.6192, 0.2281], ["O", "4a", 0.1821, 0.6138, 0.7467], ["O", "4a", 0.2251, 0.41, 0.9716]], "relaxed_in": "r²SCAN", "starting_structure": "a guess, made by putting other elements into another crystal's structure, and relaxing or resizing it with learned potentials"}, "ground_state": {"method": "r²SCAN", "program": "dft", "energy_above_hull_meV_per_atom": 0, "magnetic_order": "none"}, "notes_on_the_results": {"notes": ["By Löwdin's projections, O1's p orbital along the axis of Vzz holds 1.59 electrons, and the two across it 1.68 each on average; O2's p orbital along the axis of Vzz holds 1.56 electrons, and the two across it 1.65 each on average; O5's p orbital along the axis of Vzz holds 1.57 electrons, and the two across it 1.67 each on average. These counts move charge from anions to cations, so they compare only between sites with like neighbours, and to about 0.03 electron. In our tests an imbalance of under 0.2 electron followed the gradient poorly.", "Where the asymmetry is near 1, Vzz's sign and axis say little."]}, "run_times": {"this_property": ["r²SCAN single point with electric field gradients (32 atoms, 80 k-points): 18 s on 16 vCPUs (Intel Xeon).", "r²SCAN single point (32 atoms, 80 k-points): 28 s on 16 vCPUs (AMD EPYC).", "Together these used 12 vCPU-minutes."]}}